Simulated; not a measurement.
{"formula": "Hg2ZnTe3", "space_group": "Cc", "property": "point defect", "of": {"defect": "Te vacancy", "site": ["Te", "4a", 0.1428, 0.0846, 0.3833]}, "method": {"name": "HSE06 supercell at one k-point, with the atoms held where r²SCAN+rVV10 left them after a search in PBEsol, and corrected for its size", "program": "VASP 6.6.1, with our DFT code for the band gap and the permittivities, and pydefect 0.10.1 for the correction", "known_error": "Seven anion vacancies' levels were 0.5 eV from measured ones on average."}, "notes": ["Only the nearest neighbours are listed, so longer bonds may be left out.", "The remaining notes are on the crystal's structure and ground state.", "With spin–orbit coupling a gap in r²SCAN+rVV10 is usually too narrow, so it needn't be nearer the real one than the gap without."], "caution": "Some of these results are doubtful; see the notes after them.", "structure": {"cell": {"a": 7.79, "b": 13.539, "c": 7.785, "beta": 109.25}, "sites": [["Hg", "4a", 0, 0.0847, 0], ["Hg", "4a", 0.0037, 0.2551, 0.4996], ["Zn", "4a", 0.0009, 0.42, 0.9984], ["Te", "4a", 0.1163, 0.4261, 0.3588], ["Te", "4a", 0.1212, 0.2603, 0.8824], ["Te", "4a", 0.1428, 0.0846, 0.3833]], "relaxed_in": "r²SCAN+rVV10", "starting_structure": "a calculated one from the Alexandria database"}, "values": {"host_band_gap_eV": 0.66, "stable_charges": [2, 0], "transition_levels": [{"charges": "+2/0", "above_valence_band_eV": 0.53, "below_conduction_band_eV": 0.13}]}, "ground_state": {"method": "r²SCAN+rVV10", "program": "our DFT code", "energy_above_hull_meV_per_atom": 5, "magnetic_order": "none"}, "notes_on_the_results": {"notes": ["Charges from +2 to −4 were calculated, in a supercell of 48 atoms whose images lie 11.9 Å apart. There, at one mean-value k-point, away from Γ, VASP relaxed 22 defect structures with PBEsol, and then, with r²SCAN+rVV10, the best at each charge that the defect held. A relaxation stops, often at its first step in the second functional, once it is predicted to gain under 4 meV more in the first or 8 meV in the second, and that gain is counted. One that runs out of steps may have up to 50 meV left. The size correction (after Kumagai and Oba) uses a static permittivity of 16.3 to 16.6 by axis, from our DFT code's perturbation theory with r²SCAN. That functional gives this crystal a direct gap of only 0.23 eV, so the permittivity is a rough one, from a coarse k-mesh that avoids the points of high symmetry. Of three sites it is on the one that is lowest at a charge of +2, by 0.02 and 0.20 eV in PBEsol. Its other charges were started only there, and on another site its levels may differ.", "VASP then ran HSE06 on four of the defect's structures and on the perfect cell, with the atoms held. Those are the states that were stable in r²SCAN or might become so, and the hybrid hasn't tested any other charge. The valence-band top is the perfect cell's highest level, moved by r²SCAN's step from its k-point to the true top, and the gap of 0.7 eV is HSE06's by our DFT code. Spin–orbit coupling is left out, and may narrow that gap by up to a few tenths of an eV.", "As the Fermi level rises through the gap, the defect's charge goes from +2 to 0. (+2/0) lies 0.53 eV above the valence-band top and 0.13 eV below the conduction-band bottom. It takes more than one electron at once (negative U), and there the charge +1 lies 0.11 eV higher by a hydrogen-like estimate. No negative state was found to be stable in the gap (though the crossing (0/−2) lies only 0.22 eV inside the conduction band).", "Counting from the valence-band top, the study from r²SCAN+rVV10's energies, in the same gap, has (+2/0) at 0.29 eV; (0/−2) at 0.63 eV.", "At a charge of +2, its nearest Zn (at first 2.63 Å away) moves about 0.65 Å outwards, and its 3 nearest Hg (at first 2.82 Å away) move about 0.65 Å outwards. At a charge of 0, one Hg atom nearby moves 1.0 Å towards the site, and then has 1 Hg at 2.73 Å and 3 Te at 3.05 to 3.11 Å, while 2 other Hg atoms move 0.7 to 0.9 Å.", "The remaining notes are on the crystal's structure and ground state.", "In r²SCAN+rVV10, a gap as narrow as this crystal's is often half the real one, or less."]}, "run_times": {"this_property": ["Our DFT code, r²SCAN single point, 2 runs (12 atoms): 32 s (3×3×3 k-mesh) and 72 s (108 k-points) on 4 vCPUs (Intel Xeon).", "Our DFT code, r²SCAN single point with band energies, 4 runs (12 atoms): from 21 s (60 k-points, bands at 4 k-points) to 75 s (4×4×4 k-mesh, bands at 94 k-points) on 4 vCPUs, summing to 2.6 min.", "Our DFT code, HSE06 single point (12 atoms, 36 k-points): 1.7 min on 16 vCPUs (AMD EPYC).", "Our DFT code, HSE06 single point with band energies (12 atoms, 36 k-points, bands at 5 k-points): 4.6 min on 16 vCPUs (Intel Xeon).", "Our DFT code, r²SCAN DFPT permittivity and Born charges with their ground state (12 atoms, 3×3×3 k-mesh): 14 min on 4 vCPUs (AMD EPYC 9R45).", "Our DFT code, r²SCAN DFPT Γ-point phonons with their ground state (12 atoms, 3×3×3 k-mesh): 3.7 min on one H100 GPU.", "pydefect, finite-size charge corrections, 26 runs: 1 to 4 s each on 4 vCPUs, summing to 59 s.", "Its runs, timed or not, include those on the perfect crystal, and the semilocal search for the defect's structures."]}}